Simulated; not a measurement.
{"series": "Binding of C₇H₆N₂, to give M(III) with 1 × benzimidazole, at a net charge of +3", "what_changes": "the element M", "about": "These values are gathered from the members' own records, and the series may have further members that aren't given here. A pair of members is compared in the methods that have both. The methods disagree on it if two put it in opposite orders, each by more than any stated margin, and it's otherwise too close to tell if one is within that margin. Signs are counted likewise. A percentage is null where the mean size is within the margin. Agreement between methods doesn't show that they're right.", "quantities": [{"quantity": "log₁₀ K of binding, with 12 outer waters", "methods_and_checks": ["Single points in def2-TZVPD and SMD water, with any CCSD(T) in a local approximation (DLPNO) and near its basis limit, on B3LYP-D4's structures and vibrations of the lowest forms that a learned potential proposed, at 25 °C. Any CCSD(T) has ωB97M-V's outer waters. All methods share their arrangements, which scatter by about 6 kJ/mol a solute, so small differences between members may be chance. Against 553 binding constants that were measured, or follow from measured constants, ωB97M-V's values with 12 outer waters were 2.5 powers of ten off on average (50% of their mean size), with a mean error of +1.8. The other methods' average misses were: PBE0-D3(BJ) 3.3, r²SCAN-D4 2.9, CCSD(T) 2.5 (on 131). Between like-charged cases that differ only in the ion or the ligand, the 2741 changes were off by 67% of their measured mean size, and 92% of the 1754 of a power of ten or more had the right sign. Within one oxidation state, the 2708 changes were off by 67% of their measured mean size, and 92% of the 1736 of a power of ten or more had the right sign. The check of ωB97M-V, whose marks were 2 powers of ten, 50% and 85%, was missed."], "members": [{"member": "Fe", "note": "[Fe(H₂O)₆]³⁺ + C₇H₆N₂ ⇌ [Fe(C₇H₆N₂)(H₂O)₅]³⁺ + H₂O. Its record lists a doubt.", "ωB97M-V": 5.1, "PBE0-D3(BJ)": 5.5, "r²SCAN-D4": 4.9}, {"member": "Ga", "note": "[Ga(H₂O)₆]³⁺ + C₇H₆N₂ ⇌ [Ga(C₇H₆N₂)(H₂O)₅]³⁺ + H₂O.", "ωB97M-V": 2.8, "PBE0-D3(BJ)": 2.7, "r²SCAN-D4": 2.3}, {"member": "Ru", "note": "[Ru(H₂O)₆]³⁺ + C₇H₆N₂ ⇌ [Ru(C₇H₆N₂)(H₂O)₅]³⁺ + H₂O.", "ωB97M-V": 9.5, "PBE0-D3(BJ)": 9.7, "r²SCAN-D4": 9.1}, {"member": "In", "note": "[In(H₂O)₆]³⁺ + C₇H₆N₂ ⇌ [In(C₇H₆N₂)(H₂O)₅]³⁺ + H₂O.", "ωB97M-V": 3.9, "PBE0-D3(BJ)": 3.5, "r²SCAN-D4": 3.1}], "agreement": {"margin": 0.5, "all methods": {"on_each_member's_sign": {"agree": 4, "disagree": 0}, "on_each_pair's_order": {"agree": 6, "disagree": 0}}, "PBE0-D3(BJ) against ωB97M-V": {"on_each_member's_sign": {"agree": 4, "disagree": 0}, "on_each_pair's_order": {"agree": 6, "disagree": 0}, "mean_difference": 0.025, "mean_absolute_difference_as_percent_of_the_mean_size": 5.2, "mean_absolute_difference_in_changes_between_members_as_percent_of_their_mean_size": 12.7}, "r²SCAN-D4 against ωB97M-V": {"on_each_member's_sign": {"agree": 4, "disagree": 0}, "on_each_pair's_order": {"agree": 6, "disagree": 0}, "mean_difference": -0.475, "mean_absolute_difference_as_percent_of_the_mean_size": 8.9, "mean_absolute_difference_in_changes_between_members_as_percent_of_their_mean_size": 8.9}}}, {"quantity": "log₁₀ K of binding, with no outer waters", "methods_and_checks": ["Single points in def2-TZVPD and SMD water, with any CCSD(T) in a local approximation (DLPNO) and near its basis limit, on B3LYP-D4's structures and vibrations of the lowest forms that a learned potential proposed, at 25 °C. Each species' form was chosen by ωB97M-V, allowing for outer waters, and so needn't be its lowest without them, or in another method. Against 553 binding constants that were measured, or follow from measured constants, ωB97M-V's values with no outer waters were 9.3 powers of ten off on average (185% of their mean size), with a mean error of +9.3. The other methods' average misses were: PBE0-D3(BJ) 10.0, r²SCAN-D4 10.1, LC-ωPBE-D3(BJ) 10.4, CCSD(T) 9.1 (on 188). Between like-charged cases that differ only in the ion or the ligand, the 2741 changes were off by 121% of their measured mean size, and 93% of the 1754 of a power of ten or more had the right sign. Within one oxidation state, the 2708 changes were off by 120% of their measured mean size, and 93% of the 1736 of a power of ten or more had the right sign. The check of ωB97M-V, whose marks were 2 powers of ten, 50% and 85%, was missed."], "members": [{"member": "Fe", "note": "[Fe(H₂O)₆]³⁺ + C₇H₆N₂ ⇌ [Fe(C₇H₆N₂)(H₂O)₅]³⁺ + H₂O. Its record lists a doubt.", "ωB97M-V": 4.7, "PBE0-D3(BJ)": 5.8, "r²SCAN-D4": 5.9, "LC-ωPBE-D3(BJ)": 6.2}, {"member": "Ga", "note": "[Ga(H₂O)₆]³⁺ + C₇H₆N₂ ⇌ [Ga(C₇H₆N₂)(H₂O)₅]³⁺ + H₂O.", "ωB97M-V": 5.3, "PBE0-D3(BJ)": 5.7, "r²SCAN-D4": 4.8, "LC-ωPBE-D3(BJ)": 6.6}, {"member": "Ru", "note": "[Ru(H₂O)₆]³⁺ + C₇H₆N₂ ⇌ [Ru(C₇H₆N₂)(H₂O)₅]³⁺ + H₂O.", "ωB97M-V": 10.7, "PBE0-D3(BJ)": 11.8, "r²SCAN-D4": 11.6, "LC-ωPBE-D3(BJ)": 11.8}, {"member": "In", "note": "[In(H₂O)₆]³⁺ + C₇H₆N₂ ⇌ [In(C₇H₆N₂)(H₂O)₅]³⁺ + H₂O.", "ωB97M-V": 5.0, "PBE0-D3(BJ)": 5.6, "r²SCAN-D4": 4.5, "LC-ωPBE-D3(BJ)": 6.4}], "agreement": {"margin": 0.5, "all methods": {"on_each_member's_sign": {"agree": 4, "disagree": 0}, "on_each_pair's_order": {"agree": 3, "disagree": 1, "too_close_to_tell": 2}}, "PBE0-D3(BJ) against ωB97M-V": {"on_each_member's_sign": {"agree": 4, "disagree": 0}, "on_each_pair's_order": {"agree": 3, "disagree": 0, "too_close_to_tell": 3}, "mean_difference": 0.8, "mean_absolute_difference_as_percent_of_the_mean_size": 12.5, "mean_absolute_difference_in_changes_between_members_as_percent_of_their_mean_size": 14.2}, "r²SCAN-D4 against ωB97M-V": {"on_each_member's_sign": {"agree": 4, "disagree": 0}, "on_each_pair's_order": {"agree": 3, "disagree": 1, "too_close_to_tell": 2}, "mean_difference": 0.275, "mean_absolute_difference_as_percent_of_the_mean_size": 12.1, "mean_absolute_difference_in_changes_between_members_as_percent_of_their_mean_size": 35.5}, "LC-ωPBE-D3(BJ) against ωB97M-V": {"on_each_member's_sign": {"agree": 4, "disagree": 0}, "on_each_pair's_order": {"agree": 3, "disagree": 0, "too_close_to_tell": 3}, "mean_difference": 1.33, "mean_absolute_difference_as_percent_of_the_mean_size": 20.6, "mean_absolute_difference_in_changes_between_members_as_percent_of_their_mean_size": 7.1}}}, {"quantity": "the product's shortest bond from the centre to that ligand, in Å", "methods_and_checks": ["B3LYP-D4 in C-PCM water, with no outer waters. Each species' form was chosen by ωB97M-V, allowing for outer waters, and so needn't be its lowest without them, or in another method."], "members": [{"member": "Fe", "note": "In [Fe(C₇H₆N₂)(H₂O)₅]³⁺.", "B3LYP-D4": 2.017}, {"member": "Ga", "note": "In [Ga(C₇H₆N₂)(H₂O)₅]³⁺.", "B3LYP-D4": 1.979}, {"member": "Ru", "note": "In [Ru(C₇H₆N₂)(H₂O)₅]³⁺.", "B3LYP-D4": 1.994}, {"member": "In", "note": "In [In(C₇H₆N₂)(H₂O)₅]³⁺.", "B3LYP-D4": 2.158}]}]}